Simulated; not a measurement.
{"formula": "TiNbSn2Sb2", "space_group": "P4mm", "property": "orbital make-up of the electronic states", "method": {"name": "r²SCAN, with Löwdin's projections of the states", "program": "our DFT code", "known_error": "In our tests on 61 crystals, our DFT code and VASP agreed within 0.05 eV on a centre and 1 point on a share nine times in ten, but another choice of orbitals often changes a share by 10 to 60% of itself, and typically moves a centre by 0.1 eV, or by 0.3 for an early metal's d and 0.7 for a metal's p."}, "notes": ["Our DFT code projects the states on free atoms' orbitals, made orthogonal by Löwdin's method, and our own script averages over energy, so counts and shares are approximate.", "A shell's centre is the mean energy of the middle 80% of its filled states, over all its element's atoms, and its marks are the means around their 10% and 90% points. Its count includes its share of the bonds, so a formally empty shell has one too.", "Energies are from the Fermi level, and states are counted down to −17 eV. A shell may have gaps between its marks, so its centre is a mean and needn't be a level. Weight in a distant band can pull a mark far out, and the centre too.", "Densities of states are of both spins, and are converged to about 5%, except beside narrow peaks and in dips. Those at the Fermi level are averaged over about 0.1 eV, so beside a steep edge they take in its tail.", "The rest of the states lies in shells that aren't named, such as most elements' outer s, or in no orbital, as between the atoms. Most metals' empty p shells aren't projected on, so their neighbours' counts and shares take in part of that weight.", "These states are calculated without spin–orbit coupling, which would split Sb 5p and Sn 5p.", "The remaining notes are on the crystal's structure and ground state.", "r²SCAN puts grey tin, the reference for Sn, about 0.1 eV per atom too far below white tin, the metal (against the real difference in Mehl et al., arXiv:2010.07168). So a metal's formation energy can be about 0.1 eV too high for each Sn atom, as our fit to measured intermetallics also finds, with a wide scatter. That changes its energy above the hull only where elemental Sn is a competing phase."], "structure": {"cell": {"a": 3.949, "c": 8.426}, "sites": [["Ti", "1a", 0, 0, 0], ["Nb", "1b", 0.5, 0.5, 0.4733], ["Sn", "2c", 0.5, 0, 0.7369], ["Sb", "1a", 0, 0, 0.3443], ["Sb", "1b", 0.5, 0.5, 0.1213]], "relaxed_in": "r²SCAN", "starting_structure": "a calculated one from the Open Quantum Materials Database"}, "values": {"filled_shells": {"Ti 3d": {"electrons_per_atom": 3.0, "centre_eV": -1.45, "lower_mark_eV": -4.7, "upper_mark_eV": -0.4}, "Nb 4d": {"electrons_per_atom": 4.4, "centre_eV": -2.16, "lower_mark_eV": -6.1, "upper_mark_eV": -0.6}, "Sn 5s": {"electrons_per_atom": 1.3, "centre_eV": -8.04, "lower_mark_eV": -11.3, "upper_mark_eV": -3.2}, "Sn 5p": {"electrons_per_atom": 2.7, "centre_eV": null, "lower_mark_eV": null, "upper_mark_eV": -1.1}, "Sb 5s": {"electrons_per_atom": 1.6, "centre_eV": -9.32, "lower_mark_eV": -11.0, "upper_mark_eV": -5.7}, "Sb 5p": {"electrons_per_atom": 3.4, "centre_eV": -2.9, "lower_mark_eV": -5.8, "upper_mark_eV": -1.0}}, "states_at_the_fermi_level_per_eV_per_atom": 0.34, "mean_states_per_eV_per_atom_in_ranges_from_the_fermi_level": {"−1.5 to 0 eV": 0.67, "−0.3 to 0 eV": 0.37, "0 to 0.3 eV": 0.37, "0 to 1.5 eV": 0.57}, "shares_at_the_fermi_level_percent": {"Ti 3d": 39, "Nb 4d": 31, "Sb 5p": 13, "Sn 5p": 11, "Sn 5s": 1, "Sb 5s": 1, "the rest": 4}, "states_at_the_fermi_level_per_eV_per_atom_of_its_element": {"Ti 3d": 0.8, "Nb 4d": 0.63, "Sn 5s": 0.012, "Sn 5p": 0.12, "Sb 5s": 0.008, "Sb 5p": 0.13}}, "ground_state": {"method": "r²SCAN", "program": "our DFT code", "energy_above_hull_meV_per_atom": 96, "magnetic_order": "none"}, "notes_on_the_results": {"notes": ["Part of Sn 5p lies far down, among the s bands, which pull its lower mark down to −9.1 eV, and can pull its centre too, which comes out at −3.83 eV, so neither is given as a value.", "Within 1.5 eV of the Fermi level the density of states, per eV and atom and averaged over about 0.1 eV, is highest (1.84) at the upper end of that range. Within 1.5 eV of the Fermi level it is lowest (0.18) at +0.75 eV."]}, "run_times": {"this_property": ["Our DFT code, r²SCAN single point with density of states (6 atoms, 405 k-points, 2,312-point k-mesh for the density of states): 73 s on 4 vCPUs (Intel Xeon)."]}}